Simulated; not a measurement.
{"subject": "A step of wet etching: the Si–O bond of Si(CH₃)₃–OSi(OH)₃, attacked in water by H₂PO₄⁻, with 3 further water molecules", "context": "The cluster is a free molecule that stands for one site of a silylated oxide or low-k film, with no lattice to hold it. The etchant is met in hot phosphoric acid. Clusters and etchants are crossed systematically, so this needn't be a workable etch, and one step's rate isn't a film's etch rate.", "cluster_smiles": "C[Si:1](C)(C)[O:2][Si](O)(O)O", "etchant_smiles": "[O-:3]P(O)(O)=O", "numbered_atoms": "1 is the centre, 2 leaves it, and 3 or an atom like it attacks. Protons on N, O, S and halogens are free to move, so the names are of the starting forms.", "total_charge": -1, "method": {"search": "A learned potential (OrbMol-v2), with a correction for the solvent that we fitted to DFT, searched at random for the complexes, intermediates and saddles, with protons passing directly or by way of the other molecules. It kept only paths on which the named etchant breaks the named bond, though a water may bind the centre too, and which leave the cluster's other bonds whole. So an attack by another of the molecules, on another bond or on a capping group may be faster. Most of that search ran on a quicker network that we taught to copy the potential, which then refined the lowest. All structures are closed shells, so no path by way of radicals, or of the solid's own electrons and holes, was searched.", "structures_and_vibrations": "B3LYP-D4 in PySCF, in a C-PCM continuum of water with SMD's radii (but at least 2 Å for metals), then converged the lowest candidates, followed each saddle downhill to both its ends by relaxations in short steps, and gave the vibrations, by differences of its forces. Its basis is def2-SVP on H to F, and def2-TZVP on heavier atoms without the main groups' f functions, with diffuse functions on N, chalcogens and halogens. Every structure, vibration and energy here is from DFT or beyond. ", "energies": "Final energies are single points by PySCF, in the def2-TZVPD basis with density fitting, in SMD's continuum of water at 25 °C, with SMD18's radii for Br and I and at least 2 Å for each metal. Elements past Kr have def2's scalar-relativistic core potentials, and there is no other relativity, no spin–orbit coupling and no counterpoise correction. The second continuum is C-PCM, with 1.2 times the van der Waals radii (1.32 Å for H, and at least 2.4 Å for metals) and no surface tensions. The values in a vacuum are on the same structures. There most ions with two or more negative charges don't bind their last electrons, which only the basis holds in. CCSD(T) is a composite estimate of its basis limit in a vacuum, with ωB97M-V's solvation energy added: Hartree–Fock in quadruple zeta, MP2's correlation extrapolated from triple and quadruple zeta (both by PySCF), and Psi4's DLPNO-CCSD(T) less its local MP2 in triple zeta, with its normal cut-offs, but for a tight one on pairs and looser ones on triples. The bases are jun-cc-pV(n+d)Z for H, B to F and Al to Cl, cc-pwCVnZ for the d block, and aug-cc-pwCVnZ less its highest diffuse shell for the heavier p block, with core potentials from Cu on. The d block's outer cores and the heavier p block's d shells are correlated, and other cores are frozen. On 14 small reactions of ours, the local approximation was 0.014 eV (0.6% of their mean size) from canonical CCSD(T) on average, and at most 0.04 eV (3%), and bound every complex a little too weakly.", "charges_and_bond_orders": "Charges, Wiberg's bond orders (both in intrinsic atomic orbitals) and frontier levels are ωB97M-V's in SMD. Atoms are numbered by their lines in that point's own structure, and angles are in degrees.", "free_energies": "A free energy adds to each method's energy the zero-point and thermal terms of a rigid rotor and harmonic oscillator, with Grimme's free-rotor entropy for soft modes, at 1 mol/L. Each state is the lowest arrangement that was found for it, with no symmetry number or entropy of conformers, so values are for one bond. Changes of conformer and of hydrogen bonds, the moves of protons away from an intermediate's centre or within the reactants' and products' complexes, and a metal's uptake of water are all taken to be fast.", "barriers_and_rates": "The barrier is the largest rise in free energy along the path, from the separate reactants, their complex, or any intermediate that is reached before that rise's top. B3LYP-D4, with estimated thermal terms, judges which minima off the path are so reached. But where such a minimum seemed deep enough to raise the barrier, and its way in lay within about 30 kJ/mol of that top, ωB97M-V at 25 °C settles it for all methods. Every method's barrier is along the path that is lowest by ωB97M-V, which needn't be its own lowest. Rates are Eyring's, with no tunnelling or recrossing. The continuum is that of pure water at 25 °C at every temperature, which is a rough stand-in for a hot or concentrated bath, and its own entropy is counted in the energy. Bringing molecules together costs a gas's entropy here, so a barrier from the separate reactants probably grows too fast with temperature, by roughly 15 kJ/mol in 100 K, and these rates give no reliable activation energy."}, "known_errors": "These calculations missed their check against measurements, in every method. On 31 measured rates of molecules in water, ωB97M-V's barriers are 13 kJ/mol (17%) off on average, which is over a hundredfold in rate. It orders 49 of 53 clearly different pairs of molecules' rates rightly, but its differences are about as far off as the measured ones are large. Against 19 etch rates of Si, Ge and their compounds, each taken as one site's barrier, it's 27 kJ/mol (30%) off, and orders only 16 of 21 clear pairs rightly, so it doesn't predict selectivities. Its 22 activation energies are 30 kJ/mol (51%) too low on average. No molecule tested an oxidation, fluoride's attack on Si, or any bond of Si or Ge but Si–O, and nothing tested HfO₂, ZrO₂, a low-k film or any III–V compound but AlN. For Si–O bonds, ωB97M-V's barriers are 13 kJ/mol (19%) too high on average for four methylsiloxanes with H₃O⁺ and OH⁻, but 30 (30%) too low against six etch rates of silica. In our own tests, three new searches in place of the one, with an earlier and less thorough way of following them up, moved 102 barriers by 4 kJ/mol (6%) on average, 13 of them by over 10, and by at most 26. Converging and vibrating the structures again in a triple-zeta basis on every atom moved 21 smaller cases' barriers by 1.2 kJ/mol (1.4%) on average, and by at most 4. The forces leave out the grid's response. Adding it, on a finer grid, moved 34 structures' free energies by 0.3 kJ/mol on average (0.4% of a typical barrier), and by at most 3.", "separate_reactants": {"about": "The zero of every level is the cluster alone at 1 mol/L, and the etchant together with its waters at 1 mol/L, each in the continuum.", "cluster": {"centre": "Si2", "centre's_charge": 1.6, "centre's_neighbours": [{"atoms": "Si2–O5", "group": "O(Si), which leaves", "length_ang": 1.676, "bond_order": 0.69, "charge": -1.01, "hydrogen_bonds_accepted": 0}, {"atoms": "Si2–C1", "group": "CH₃", "length_ang": 1.861, "bond_order": 0.84, "charge": -0.91, "angle_from_the_leaving_atom": 106}, {"atoms": "Si2–C3", "group": "CH₃", "length_ang": 1.864, "bond_order": 0.83, "charge": -0.92, "angle_from_the_leaving_atom": 108}, {"atoms": "Si2–C4", "group": "CH₃", "length_ang": 1.864, "bond_order": 0.83, "charge": -0.92, "angle_from_the_leaving_atom": 108}], "highest_filled_eV": -10.325, "lowest_empty_eV": 0.655, "imaginary_modes_counted_as_real_per_cm": ["32i"]}, "etchant_with_its_waters": {"molecules": "H₂PO₄⁻ + 3 H₂O", "highest_filled_eV": -10.132}}, "mechanism": "direct: no adduct of the new group was found to lie on the path", "lowest_path_found": [{"point": "the reactants' complex", "molecules": "Si₂C₃H₁₂O₄ + H₂PO₄⁻ + 3 H₂O", "free_energy_at_25_C_kJ_per_mol": {"ωB97M-V": 4.6, "PBE0-D3(BJ)": -1.2, "r²SCAN-D4": -3.2, "LC-ωPBE-D3(BJ)": 3.4, "ωB97M-V in C-PCM": 2.9}, "energy_without_thermal_terms_by_ωB97M-V_kJ_per_mol": -62.9, "centre": "Si2", "centre's_charge": 1.58, "centre's_neighbours": [{"atoms": "Si2–O5", "group": "O(Si), which leaves", "length_ang": 1.693, "bond_order": 0.66, "charge": -0.99, "hydrogen_bonds_accepted": 1}, {"atoms": "Si2–C1", "group": "CH₃", "length_ang": 1.863, "bond_order": 0.84, "charge": -0.91, "angle_from_the_leaving_atom": 108}, {"atoms": "Si2–C3", "group": "CH₃", "length_ang": 1.86, "bond_order": 0.84, "charge": -0.91, "angle_from_the_leaving_atom": 106}, {"atoms": "Si2–C4", "group": "CH₃", "length_ang": 1.86, "bond_order": 0.84, "charge": -0.91, "angle_from_the_leaving_atom": 107}], "imaginary_modes_counted_as_real_per_cm": ["12i"]}, {"point": "saddle 1", "what": "Between the two ends of its descents, Si2–O14 forms and Si2–O5 breaks.", "unstable_mode_per_cm": "91i", "that_mode_mostly_changes": ["Si2–O5"], "free_energy_at_25_C_kJ_per_mol": {"ωB97M-V": 113.7, "PBE0-D3(BJ)": 119.0, "r²SCAN-D4": 115.3, "LC-ωPBE-D3(BJ)": 117.4, "ωB97M-V in C-PCM": 118.2}, "energy_without_thermal_terms_by_ωB97M-V_kJ_per_mol": 50.4, "centre": "Si2", "centre's_charge": 1.52, "centre's_neighbours": [{"atoms": "Si2–O5", "group": "O(Si), which leaves", "length_ang": 2.512, "bond_order": 0.14, "charge": -1.08, "hydrogen_bonds_accepted": 1}, {"atoms": "Si2–C1", "group": "CH₃", "length_ang": 1.865, "bond_order": 0.86, "charge": -0.89, "angle_from_the_leaving_atom": 90}, {"atoms": "Si2–C3", "group": "CH₃", "length_ang": 1.874, "bond_order": 0.86, "charge": -0.87, "angle_from_the_leaving_atom": 80}, {"atoms": "Si2–C4", "group": "CH₃", "length_ang": 1.872, "bond_order": 0.85, "charge": -0.88, "angle_from_the_leaving_atom": 80}, {"atoms": "Si2–O14", "group": "O(P)", "length_ang": 1.795, "bond_order": 0.53, "charge": -0.97, "hydrogen_bonds_accepted": 0, "angle_from_the_leaving_atom": 172}]}, {"point": "the products' complex", "molecules": "SiC₃H₁₀PO₄⁻ + SiH₄O₄ + 3 H₂O", "free_energy_at_25_C_kJ_per_mol": {"ωB97M-V": 9.8, "PBE0-D3(BJ)": 5.2, "r²SCAN-D4": 2.4, "LC-ωPBE-D3(BJ)": 9.4, "ωB97M-V in C-PCM": 13.5}, "energy_without_thermal_terms_by_ωB97M-V_kJ_per_mol": -58.5, "centre": "Si2", "centre's_charge": 1.57, "centre's_neighbours": [{"atoms": "Si2–O5", "group": "OH(Si), which leaves", "length_ang": 3.996, "bond_order": 0, "charge": -0.95, "hydrogen_bonds_accepted": 0}, {"atoms": "Si2–C1", "group": "CH₃", "length_ang": 1.86, "bond_order": 0.84, "charge": -0.91}, {"atoms": "Si2–C3", "group": "CH₃", "length_ang": 1.861, "bond_order": 0.84, "charge": -0.91}, {"atoms": "Si2–C4", "group": "CH₃", "length_ang": 1.859, "bond_order": 0.85, "charge": -0.9}, {"atoms": "Si2–O14", "group": "O(P)", "length_ang": 1.705, "bond_order": 0.65, "charge": -0.96, "hydrogen_bonds_accepted": 1}]}], "barrier": {"at_25_C_kJ_per_mol": {"ωB97M-V": 113.7, "PBE0-D3(BJ)": 120.1, "r²SCAN-D4": 118.5, "LC-ωPBE-D3(BJ)": 117.4, "ωB97M-V in C-PCM": 118.2}, "range_over_the_methods_kJ_per_mol": 6.4, "that_range_as_percent_of_ωB97M-V's_barrier": 6, "by_ωB97M-V_it_runs": "from the separate reactants to saddle 1", "its_parts_by_ωB97M-V_kJ_per_mol": {"energy_in_a_vacuum": -41.0, "the_continuum": 91.4, "zero_point_energy": 7.3, "thermal_enthalpy": -0.5, "minus_T_times_entropy": 56.5}, "the_same_rise_by_the_structures'_B3LYP-D4_kJ_per_mol": 121.7}, "rates": [{"celsius": 25, "barrier_by_ωB97M-V_kJ_per_mol": 113.7, "log10_of_the_rate_per_second_with_1_mol_per_L_of_etchant": {"ωB97M-V": -7.1, "PBE0-D3(BJ)": -8.2, "r²SCAN-D4": -8.0, "LC-ωPBE-D3(BJ)": -7.8, "ωB97M-V in C-PCM": -7.9}, "log10_of_the_dilute_rate_constant_from_the_separate_reactants_by_ωB97M-V_L_per_mol_s": -7.1}, {"celsius": 80, "barrier_by_ωB97M-V_kJ_per_mol": 124.6, "log10_of_the_rate_per_second_with_1_mol_per_L_of_etchant": {"ωB97M-V": -5.6, "PBE0-D3(BJ)": -6.3, "r²SCAN-D4": -5.8, "LC-ωPBE-D3(BJ)": -6.1, "ωB97M-V in C-PCM": -6.2}}, {"celsius": 160, "barrier_by_ωB97M-V_kJ_per_mol": 140.4, "log10_of_the_rate_per_second_with_1_mol_per_L_of_etchant": {"ωB97M-V": -4.0, "PBE0-D3(BJ)": -4.6, "r²SCAN-D4": -4.2, "LC-ωPBE-D3(BJ)": -4.4, "ωB97M-V in C-PCM": -4.5}}], "net_reaction": {"about": "That bond's reaction with the neutral reagent, between separate molecules in the continuum with no explicit water, each at 1 mol/L but for water, which is pure. Against eight measured equilibria, ωB97M-V's net reactions are 28 kJ/mol (109%) too favourable for the four in which HF replaces a borate's OH, and 6 (47%) off on average for the rest.", "smiles": "C[Si](C)(C)O[Si](O)(O)O + O=P(O)(O)O >> C[Si](C)(C)OP(=O)(O)O + O[Si](O)(O)O", "free_energy_at_25_C_kJ_per_mol": {"ωB97M-V": -4.2, "PBE0-D3(BJ)": -4.5, "r²SCAN-D4": -3.4, "LC-ωPBE-D3(BJ)": -5.2, "CCSD(T)": -4.0, "ωB97M-V in C-PCM": -1.3}, "energy_without_thermal_terms_by_ωB97M-V_kJ_per_mol": -4.3}, "other_saddles_or_held_points": {"about": "These are the structures' own B3LYP-D4 energies, with no thermal terms, above the reactants' complex. None is on the paths above.", "list": [{"between": ["the products' complex", "an adduct"], "is_a_saddle": true, "energy_kJ_per_mol": 145.7, "changing_bonds_ang": ["Si–O 2.15"]}, {"between": ["the reactants' complex", "an adduct"], "is_a_saddle": true, "energy_kJ_per_mol": 147.0, "changing_bonds_ang": ["Si–O 1.82", "Si–O 1.95"]}]}, "starts_in_the_search": 9458, "series": ["Si–OSi(OH)₃, with OH or CH₃ on the centre, in which what changes is the number of CH₃ groups on the centre", "Si(CH₃)₃–OSi(OH)₃ with each etchant"], "structures_ang": {"the separate cluster": ["C 0.528 1.488 2.069", "Si 0.647 0.422 0.548", "C 1.447 1.340 -0.864", "C 1.530 -1.180 0.903", "O -0.928 0.057 0.106", "Si -1.859 -0.747 -0.932", "O -2.754 -1.910 -0.203", "O -0.844 -1.360 -2.069", "O -3.027 0.198 -1.583", "H 0.018 0.955 2.888", "H -0.031 2.415 1.860", "H 1.535 1.771 2.421", "H 0.890 2.262 -1.099", "H 1.481 0.718 -1.773", "H 2.481 1.623 -0.605", "H 1.024 -1.739 1.708", "H 1.561 -1.822 0.007", "H 2.569 -0.990 1.221", "H -2.290 -2.606 0.285", "H -1.220 -1.874 -2.798", "H -2.757 0.979 -2.088"], "the reactants' complex": ["C 2.894 -0.773 1.818", "Si 1.642 0.599 1.673", "C 1.334 1.439 3.303", "C 2.113 1.821 0.352", "O 0.167 -0.094 1.216", "Si -0.391 -1.530 0.662", "O 0.381 -1.789 -0.758", "O -0.124 -2.740 1.736", "O -2.005 -1.484 0.514", "O -3.319 3.084 -0.494", "P -2.328 1.971 -0.490", "O -2.801 0.586 -0.899", "O -1.735 1.878 1.004", "O -1.090 2.386 -1.408", "O -2.193 -0.632 -3.204", "O 0.292 0.422 -2.503", "O -1.001 -3.026 -2.666", "H 3.871 -0.365 2.125", "H 3.031 -1.291 0.855", "H 2.587 -1.518 2.571", "H 1.017 0.712 4.068", "H 2.251 1.937 3.661", "H 0.547 2.205 3.207", "H 1.340 2.598 0.240", "H 3.062 2.317 0.613", "H 2.243 1.322 -0.622", "H -0.089 -2.354 -1.437", "H 0.788 -3.021 1.901", "H -2.377 -0.722 -0.019", "H -1.540 -2.232 -2.909", "H -1.067 1.159 1.124", "H -0.532 1.625 -1.762", "H -2.832 -0.437 -3.904", "H -2.507 -0.152 -2.390", "H -0.474 0.057 -2.997", "H -1.637 -3.678 -2.335", "H 0.483 -0.281 -1.845"], "saddle 1": ["C 2.626 -0.802 -0.712", "Si 0.763 -0.769 -0.636", "C 0.029 -1.074 1.061", "C -0.023 0.177 -2.048", "O 0.858 1.555 0.311", "Si 1.746 2.138 1.485", "O 2.859 3.273 0.979", "O 0.891 2.869 2.696", "O 2.687 1.017 2.280", "O -0.548 -4.719 -1.632", "P -0.789 -3.260 -1.672", "O -1.989 -2.872 -0.732", "O -1.221 -2.865 -3.164", "O 0.442 -2.400 -1.314", "O -3.105 -0.537 -0.534", "O -1.712 1.642 0.387", "O -1.624 1.814 3.101", "H 3.044 -1.372 0.135", "H 3.052 0.211 -0.692", "H 2.954 -1.293 -1.642", "H 0.621 -0.568 1.833", "H -1.006 -0.720 1.145", "H 0.036 -2.155 1.270", "H 0.188 1.251 -2.021", "H -1.115 0.039 -2.072", "H 0.384 -0.238 -2.985", "H 2.541 3.911 0.325", "H 0.011 2.475 2.908", "H 3.194 0.408 1.725", "H -1.594 0.908 3.445", "H -1.317 -1.912 -3.331", "H -2.354 -1.922 -0.702", "H -3.492 -0.270 -1.381", "H -0.686 1.635 0.328", "H -1.997 2.464 -0.038", "H -2.573 0.248 -0.234", "H -1.780 1.714 2.127"], "the products' complex": ["C -1.827 3.333 1.203", "Si -1.709 1.580 0.593", "C -2.689 1.324 -0.968", "C -2.194 0.362 1.911", "O -0.621 -1.789 -1.261", "Si 0.317 -2.842 -0.453", "O 1.894 -2.657 -0.884", "O 0.230 -2.733 1.173", "O -0.281 -4.317 -0.856", "O 0.550 2.953 -1.529", "P 0.815 1.567 -1.040", "O 2.308 1.512 -0.501", "O 0.566 0.434 -2.017", "O -0.066 1.257 0.271", "O 1.112 -0.380 2.221", "O 2.329 -1.250 -3.112", "O 3.261 -0.707 0.538", "H -2.866 3.567 1.490", "H -1.518 4.048 0.424", "H -1.186 3.485 2.087", "H -2.594 0.290 -1.333", "H -2.365 2.007 -1.768", "H -3.755 1.519 -0.766", "H -2.043 -0.674 1.571", "H -1.612 0.513 2.835", "H -3.261 0.492 2.158", "H 2.093 -2.242 -1.770", "H 0.545 -1.900 1.608", "H 0.034 -5.089 -0.364", "H 2.653 0.623 -0.168", "H -0.211 -0.917 -1.533", "H 0.699 0.277 1.618", "H 0.841 -0.132 3.118", "H 1.752 -0.516 -2.769", "H 3.228 -0.889 -3.117", "H 2.705 -0.644 1.344", "H 2.865 -1.464 0.049"]}, "run_times": ["search by a learned potential (OrbMol-v2) plus a model of solvation (37 atoms): 839 s on 32 vCPUs (AMD EPYC).", "convergence of saddles, with the descents to their ends, by B3LYP-D4 in C-PCM water, in PySCF, 3 runs (37 atoms): 1,136 to 1,503 s each on 16 vCPUs (AMD EPYC).", "relaxation of the lowest candidates by B3LYP-D4 in C-PCM water, in PySCF, 2 runs (37 atoms): 1,146 to 1,307 s each on 16 vCPUs (AMD EPYC, Intel Xeon).", "vibrations by B3LYP-D4 in C-PCM water, in PySCF, 6 runs (37 atoms): 845 to 1,043 s each on 32 vCPUs (AMD EPYC, Intel Xeon).", "def2-TZVPD single points in PySCF, in four functionals in SMD water, and in ωB97M-V also in C-PCM and a vacuum, 5 runs (37 atoms): 1,635 to 2,110 s each on 8 vCPUs (AMD EPYC, Intel Xeon).", "search by a learned potential (OrbMol-v2) plus a model of solvation, 3 runs (16 to 21 atoms): 193 to 438 s each on 16 vCPUs (AMD EPYC).", "relaxation of the lowest candidates by B3LYP-D4 in C-PCM water, in PySCF, 2 runs (20 to 21 atoms): 252 to 327 s each on 8 vCPUs (AMD EPYC, Intel Xeon).", "vibrations by B3LYP-D4 in C-PCM water, in PySCF, 3 runs (16 to 21 atoms): 207 to 511 s each on 16 vCPUs (AMD EPYC).", "relaxation of the lowest candidates by B3LYP-D4 in C-PCM water, in PySCF, 3 runs (8 to 16 atoms): 57 to 199 s each on 4 vCPUs (AMD EPYC).", "search by a learned potential (OrbMol-v2) plus a model of solvation, 2 runs (8 to 9 atoms): 161 to 208 s each on 4 vCPUs (AMD EPYC).", "vibrations by B3LYP-D4 in C-PCM water, in PySCF, 2 runs (8 to 9 atoms): 62 to 79 s each on 4 vCPUs (AMD EPYC).", "def2-TZVPD single points in PySCF, in four functionals in SMD water, and in ωB97M-V also in C-PCM and a vacuum, 5 runs (8 to 21 atoms): 118 to 441 s each on 4 vCPUs (AMD EPYC, Intel Xeon)."]}